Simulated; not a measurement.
{"formula": "AuAlO2", "space_group": "R-3m", "property": "Bader charges", "method": {"name": "r²SCAN, with Bader's analysis of the density", "program": "our DFT code", "known_error": "In our tests on over 100 crystals, our DFT code's and VASP's mean charges of an element differed by 0.01 e in the median, and by about 0.3 e at most, in perchlorates, where our DFT code's match a calculation with all the electrons."}, "notes": ["A Bader charge is not an oxidation state: in a salt it's usually smaller, and in an alloy it also counts how the atoms share the space.", "Our own script averages the atoms' charges, and gives any maximum of the density on a bond between two like atoms of a non-metal or metalloid to those atoms.", "The values leave out spin–orbit coupling."], "caution": "The crystal's structure or ground state is in some doubt; see the notes after the results.", "structure": {"cell": {"a": 2.9, "c": 18.336}, "sites": [["Au", "3a", 0, 0, 0], ["Al", "3b", 0, 0, 0.5], ["O", "6c", 0, 0, 0.1153]], "relaxed_in": "r²SCAN", "starting_structure": "a calculated one from the Open Quantum Materials Database"}, "values": {"mean_charges_e": {"Au": 0.44, "Al": 2.58, "O": -1.51}, "mean_basin_volumes_Å3": {"Au": 17.7, "Al": 3.3, "O": 11.8}}, "ground_state": {"method": "r²SCAN", "program": "our DFT code", "energy_above_hull_meV_per_atom": 15, "magnetic_order": "none"}, "notes_on_the_results": {"notes": ["The remaining notes are on the crystal's structure and ground state.", "In our tests on compounds of Rh, Ir, Pd, Pt or Au with oxygen or a halogen, so narrow a gap in r²SCAN was typically 45 to 65% narrower than HSE06's, which may itself be too wide."]}, "run_times": {"this_property": ["Our DFT code, r²SCAN single point with Bader charges (4 atoms, 1,024 k-points): 5 s on 4 vCPUs (AMD EPYC)."]}}